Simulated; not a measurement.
{"formula": "Cu2HgSiTeS3", "space_group": "Cm", "property": "point defect", "of": {"defect": "Si vacancy"}, "method": {"name": "r²SCAN supercell at one k-point, searched from several starting structures in PBEsol, corrected for its size, and set against HSE06's band edges", "program": "VASP 6.6.1, with our DFT code for the band edges and the permittivity, and pydefect 0.10.1 for the correction"}, "notes": ["Charges from +2 to −4 were calculated, in a supercell of 48 atoms whose images lie 10.3 Å apart. There, at one mean-value k-point, away from Γ, VASP relaxed 42 defect structures with PBEsol, and then, with r²SCAN, the best at each charge that the defect held. A relaxation stops, often at its first step in the second functional, once it is predicted to gain under 4 meV more in the first or 8 meV in the second, and that gain is counted. One that runs out of steps may have up to 50 meV left. The size correction (after Kumagai and Oba) uses a static permittivity of 12 to 21 by axis.", "The remaining notes are on the crystal's structure and ground state.", "r²SCAN puts Cu's and Ag's filled d levels too high, so such a compound's gap is typically 0.6 to 1.1 eV too narrow, and can close."], "caution": "Some of these results are doubtful; see the notes after them.", "structure": {"cell": {"a": 8.026, "b": 7.975, "c": 6.559, "beta": 125.86}, "sites": [["Cu", "4b", 0, 0.2242, 0], ["Hg", "2a", 0.4974, 0, 0.4831], ["Si", "2a", 0.9566, 0, 0.454], ["Te", "2a", 0.341, 0, 0.7563], ["S", "2a", 0.8876, 0, 0.7272], ["S", "4b", 0.348, 0.2834, 0.2122]], "relaxed_in": "r²SCAN", "starting_structure": "a calculated one from the Open Quantum Materials Database"}, "values": {"host_band_gap_eV": 1.21, "stable_charges": null, "transition_levels": [{"charges": "+2/0", "above_valence_band_eV": null, "below_conduction_band_eV": null}, {"charges": "0/-1", "above_valence_band_eV": null, "below_conduction_band_eV": null}, {"charges": "-1/-2", "above_valence_band_eV": null, "below_conduction_band_eV": null}, {"charges": "-2/-3", "above_valence_band_eV": null, "below_conduction_band_eV": null}], "formation_energy_with_fermi_level_at_valence_band_top_eV": {"+2": 1.97, "0": null, "-1": null, "-2": null, "-3": null, "-4": null}, "formation_energy_with_fermi_level_in_mid_gap_eV": null, "growth_for_these_energies": {"favours_the_defect": "most", "chemical_potentials_from_elements_at_0_K_eV": {"Si": -0.28}, "in_equilibrium_with": ["the phases into which the crystal would decompose, in its place", "solid Cu₄Si from our own calculations", "solid SiS₂ from the Materials Project", "solid Cu₅Si₂S₇ (structure by analogy)"]}, "unpaired_electrons": {"+2": 0, "0": null, "-1": null, "-2": null, "-3": null}}, "ground_state": {"method": "r²SCAN", "program": "our DFT code", "energy_above_hull_meV_per_atom": 91, "magnetic_order": "none"}, "notes_on_the_results": {"notes": ["Aligned by the mean electrostatic potential, HSE06's valence-band top lies 0.58 eV below r²SCAN's, and its conduction-band bottom 0.11 eV above r²SCAN's, whose gap is 0.52 eV with the supercell's settings. These values leave out spin–orbit coupling, which hardly changes the ground state's gap. Unless it is said below, a deep level stays put while those edges move, so its depth changes by that edge's shift.", "At a charge of −3, with one unpaired electron, its 3 nearest S (at first 2.16 Å away) move about 0.1 Å outwards, and its nearest Te (at first 2.51 Å away) moves about 0.4 Å inwards. At a charge of −2, with two unpaired electrons, its 3 nearest S (at first 2.16 Å away) move about 0.1 Å outwards, and its nearest Te (at first 2.51 Å away) moves about 0.4 Å inwards. At a charge of −1, with one unpaired electron and 58% of the atoms' spin on one Te, one S and three Cu, its 3 nearest S (at first 2.16 Å away) move about 0.1 Å outwards, and its nearest Te (at first 2.51 Å away) moves about 0.4 Å inwards. At a charge of 0, one Te atom nearby moves 2.3 Å, into the empty site, and then has 3 S at 2.45 to 2.50 Å. At a charge of +2, one Te atom nearby moves 2.1 Å, into the empty site, and then has 3 S at 2.45 Å.", "These energies put the crystal 91 meV per atom above its competing phases of other formulas, so it is taken as level with them, which narrows the chemical potentials' range or fixes them.", "At a charge of −2 or above, the vacancy's holes can bond the anions around it in many ways. So further starting structures brought those anions together, or moved one towards the empty site. The most promising new structures, if any, were also relaxed in r²SCAN, and count where it finds them clearly lower. A still lower one isn't ruled out. The spin isn't settled, since with no unpaired electrons the charge of −2 lies only about 0.07 eV higher than with two.", "This method gives each carrier all of its band edge's move from r²SCAN to HSE06, or none of it, though a carrier may really take a part. Carriers that several atoms near the defect share are given none, which may leave the calculated state too low at a charge of 0, −1, −2 and −3. So the energy at a charge of 0, −1, −2 or −3 turns on that, and isn't settled. That leaves the list of stable charges, the formation energy in mid-gap and the levels (+2/0), (0/−1), (−1/−2) and (−2/−3) unsettled.", "The closed shell at a charge of −4 didn't come out stable, but may be, since in r²SCAN the size correction and the valence-band top's move to HSE06's come to over two thirds of its level's height.", "No growth is in equilibrium with so unstable a crystal. Its own atoms' chemical potentials are on average 0.09 eV higher than those that are used, and one element's may be many times that, which would shift the formation energies, but not the levels.", "At a charge of −4, where it isn't stable, the last carriers may be the band's own, which only so small a cell holds near the defect. The size correction reaches 2.7 eV, so the energy at a charge of −3 and −4 is less sure. Each charge's spin was chosen at a k-point that splits degenerate levels, and in PBEsol unless another came close there, so a higher one may be the true one. At a charge of 0 and +2 it has in effect become Te on Si's site beside a vacancy of Te. No barrier to that change was calculated, so a plain vacancy may persist, with other levels. Only the nearest neighbours are listed, so longer bonds may be left out.", "Separate calculations, on this crystal or similar ones, suggest that, at a charge of 0, −1, −2, −3 or −4, the vacancy may have a lower structure than this search found. So the values that this is estimated to change most aren't given, and others may be off by some tenths of an eV. The other values and notes are for the structures that were found, which may persist behind a barrier that wasn't calculated."], "on_the_method": {"known_error": "This sort of defect wasn't checked systematically, but donors' levels deeper than 0.1 eV were 0.4 eV from measured ones on average, and anion vacancies' 0.6 eV; formation energies were 0.5 eV off for Schottky and Frenkel pairs, nearly all in halides, and a like calculation of neutral oxygen vacancies was 0.8 eV off."}}, "run_times": {"this_property": ["Our DFT code, r²SCAN single point (8 atoms, 60 k-points): 6 s on 4 vCPUs (AMD EPYC 9R45).", "Our DFT code, HSE06 single point with band energies (8 atoms, 80 k-points, bands at 2 k-points): 82 s on 16 vCPUs (Intel Xeon).", "Our DFT code, r²SCAN single point with band energies (8 atoms, 5×5×5 k-mesh, bands at 4 k-points): 12 s on 4 vCPUs (Intel Xeon).", "Our DFT code, r²SCAN DFPT Γ-point phonons, permittivity and Born charges with their ground state (8 atoms, 245 k-points, further k-points of its own for the field's response): 90 s on 16 vCPUs (AMD EPYC).", "pydefect, finite-size charge corrections, 40 runs: 2 to 3 s each on 4 vCPUs, summing to 89 s.", "Its runs, timed or not, include those on the perfect crystal, and any on an element, but not those behind its hull of competing phases."]}}